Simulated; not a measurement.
{"formula": "BaCrF5", "space_group": "C2/c", "property": "lattice thermal conductivity", "of": {"temperature_K": 300}, "method": {"name": "harmonic phonons by finite displacements in r²SCAN+U", "program": "Our DFT code for the forces and phonopy 4.13 for the interpolation, with our own scripts for the force constants and sums", "known_error": "In our tests of r²SCAN, 11 of 136 crystals with a measured structure had an imaginary mode, and in 7 crystals whose lowest mode was at 20i to 73i cm⁻¹, VASP's lay within 9 cm⁻¹ of it."}, "notes": ["Wavevectors q are in the reciprocal axes of the conventional cell.", "The remaining notes are on the crystal's structure and ground state.", "In our tests on five chlorides and bromides, the gap in r²SCAN with a U was up to 1.5 eV too narrow. We have tested no fluoride, whose gap may be several eV too narrow.", "r²SCAN+U can choose the wrong magnetic order, or give one to a crystal that really has none."], "caution": "The crystal's structure or ground state is in some doubt; see the notes after the results.", "structure": {"cell": {"a": 9.626, "b": 7.073, "c": 7.866, "beta": 113.99}, "sites": [["Ba", "4e", 0, 0.4516, 0.25], ["Cr", "4a", 0, 0, 0], ["F", "4e", 0, 0.0545, 0.25], ["F", "8f", 0.0226, 0.2662, 0.975], ["F", "8f", 0.2116, 0.0323, 0.6085]], "relaxed_in": "r²SCAN+U (U = 1 eV on Cr)", "starting_structure": "a calculated one from the Alexandria database"}, "values": {"conductivity_W_per_m_K": null}, "ground_state": {"method": "r²SCAN+U", "program": "our DFT code", "energy_above_hull_meV_per_atom": 95, "magnetic_order": "antiferromagnetic"}, "notes_on_the_results": {"notes": ["No conductivity was calculated, since the Boltzmann equation needs every phonon to be real.", "There are imaginary modes at 2 of the 6 wavevectors that were calculated. The lowest calculated mode is 17i cm⁻¹ at the zone-boundary point q = (1, 0, 0). It has 50% of its kinetic energy on Ba, 32% on F and 18% on Cr, and moves the atoms mostly along c. So the crystal would probably distort at 0 K, unless zero-point motion prevents it. Heat can make such a structure stable, which harmonic phonons can't show.", "The remaining notes are on the crystal's structure and ground state.", "The crystal lies 95 meV per atom above another structure of this formula, one from the Materials Project in space group P2_12_12_1.", "In rougher runs, whose k-points may differ, another magnetic order lies only 3.0 meV per Cr above the one that is given, and has a gap in r²SCAN+U that is about 0.4 eV narrower."]}, "run_times": {"this_property": ["Our DFT code, r²SCAN+U single point, 108 runs (spin-polarised): from 15 s (14 atoms, 96 k-points) to 94 s (28 atoms, 48 k-points) on 16 vCPUs, summing to 87 min.", "Our DFT code, PBEsol+U single point (14 atoms, 45 k-points, spin-polarised): 28 s on 4 vCPUs (Intel Xeon).", "Our DFT code, PBEsol+U single point (14 atoms, 192 k-points, spin-polarised): 29 s on 16 vCPUs (Intel Xeon).", "Our DFT code, PBEsol+U relaxation (14 atoms, 45 k-points, spin-polarised, 8 steps): 14 s on 16 vCPUs (Intel Xeon).", "Our DFT code, PBEsol+U single point with band energies, 2 runs (14 atoms, 192 k-points, spin-polarised): 41 s (bands at 91 k-points) and 78 s (bands at 179 k-points) on 16 vCPUs (Intel Xeon).", "Our DFT code, PBEsol+U DFPT permittivity and Born charges with their ground state (14 atoms, 75 k-points, further k-points of its own for the field's response, spin-polarised): 75 s on 16 vCPUs (Intel Xeon).", "phonopy, phonon spectrum and thermal properties from given force constants (14 atoms): 4 s on 4 vCPUs (AMD EPYC).", "phonopy, phonon density of states from given force constants (14 atoms): 2 s on 4 vCPUs (AMD EPYC).", "Together these used 24 vCPU-hours."]}}